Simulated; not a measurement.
{"formula": "La2FeCo3", "space_group": "Cm", "property": "Bader charges", "method": {"name": "r²SCAN, with Bader's analysis of the density", "program": "our DFT code", "known_error": "In our tests on over 100 crystals, our DFT code's and VASP's mean charges of an element differed by 0.01 e in the median, and by about 0.3 e at most, in perchlorates, where our DFT code's match a calculation with all the electrons."}, "notes": ["Sites are numbered by element in the order of the structure's list, and are given only where an element's atoms differ by 0.05 e or more.", "A Bader charge is not an oxidation state: in a salt it's usually smaller, and in an alloy it also counts how the atoms share the space.", "Our own script averages the atoms' charges, and gives any maximum of the density on a bond between two like atoms of a non-metal or metalloid to those atoms.", "Electrons between the atoms, as in an electride, count as an atom's unless the density has a maximum there.", "The remaining notes are on the crystal's structure and ground state.", "r²SCAN puts the magnetic metals Cr, Fe and Co too low in energy beside many of their compounds, so one that has been made can seem unstable, most of all where that element is among its competing phases.", "r²SCAN can give a metal moments that are too large, or that the real one lacks, and can choose the wrong order."], "caution": "The crystal's structure or ground state is in some doubt; see the notes after the results.", "structure": {"cell": {"a": 8.491, "b": 5.258, "c": 5.283, "beta": 119.35}, "sites": [["La", "2a", 0, 0, 0], ["La", "2a", 0.256, 0, 0.7303], ["Fe", "2a", 0.6186, 0, 0.3865], ["Co", "2a", 0.6305, 0, 0.8632], ["Co", "4b", 0.3694, 0.2589, 0.3624]], "relaxed_in": "r²SCAN", "starting_structure": "a guess, made by putting other elements into another crystal's structure, and relaxing or resizing it with learned potentials"}, "values": {"mean_charges_e": {"La": 1.04, "Fe": -0.23, "Co": -0.62}, "charges_of_unlike_sites_e": {"Co1": -0.66, "Co2": -0.6}, "mean_basin_volumes_Å3": {"La": 20.1, "Fe": 14.9, "Co": 15.9}}, "ground_state": {"method": "r²SCAN", "program": "our DFT code", "energy_above_hull_meV_per_atom": 210, "magnetic_order": "antiferromagnetic"}, "notes_on_the_results": {"notes": ["The remaining notes are on the crystal's structure and ground state.", "The crystal's relaxation began in space group R-3m with 6 atoms in the primitive cell, and didn't keep that symmetry.", "Against the structure on which the magnetic orders were first compared, the lowest one's relaxation strains the crystal by up to 5.0% and shifts atoms by up to 0.13 Å."]}, "run_times": {"this_property": ["Our DFT code, r²SCAN single point with Bader charges (12 atoms, 500 k-points, spin-polarised): 2.2 min on 16 vCPUs (Intel Xeon)."]}}